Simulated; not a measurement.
{"formula": "Ac2H4Te", "space_group": "R-3m", "property": "spin–orbit splittings at the band edges", "method": {"name": "r²SCAN with spin–orbit coupling", "program": "dft", "known_error": "In our tests on 11 semiconductors with no atom heavier than tellurium, r²SCAN's split-off energies were typically 5% under the measured ones (in Carrier and Wei, arXiv:cond-mat/0403409), while its gaps are usually too narrow, and its spin splittings have had only one test against measurement (Sakano et al., arXiv:1205.3005)."}, "notes": ["The bands, and so the gap, were made self-consistent with spin–orbit coupling, with no atom moved.", "The crystal has an inversion, which with time reversal keeps every level twofold, so no band's spins are split.", "Coordinates of k are in the reciprocal axes of the conventional cell.", "The remaining notes are on the crystal's structure and ground state.", "The gap in r²SCAN is typically 20 to 30% too narrow, by our tests.", "With spin–orbit coupling a gap in r²SCAN is usually too narrow, so it needn't be nearer the real one than the gap without."], "structure": {"cell": {"a": 4.3, "c": 24.753}, "sites": [["Ac", "6c", 0, 0, 0.2392], ["H", "6c", 0, 0, 0.1367], ["H", "6c", 0, 0, 0.4354], ["Te", "3a", 0, 0, 0]], "relaxed_in": "r²SCAN", "starting_structure": "a calculated one from the Alexandria database"}, "values": {"r²SCAN_gap_without_the_coupling_eV": 2.76, "r²SCAN_gap_with_the_coupling_eV": 2.62, "valence_top_at": "near k = (0.01, 0.06, 1.49)", "conduction_bottom_at": "near k = (0.31, 0.34, 1)", "valence_spin_splitting_meV": 0, "valence_spin_splitting_coefficient_α_eV_Å": 0, "conduction_spin_splitting_meV": 0, "conduction_spin_splitting_coefficient_α_eV_Å": 0}, "ground_state": {"method": "r²SCAN", "program": "dft", "energy_above_hull_meV_per_atom": 0, "magnetic_order": "none"}, "notes_on_the_results": {"notes": ["Without the coupling, neither edge is a threefold level that lies clear of the other bands, so no split-off energy is given."]}, "run_times": {"this_property": ["r²SCAN+SOC single point with band energies (7 atoms, 81 k-points, with a search for the band edges over many further k-points): 37 s on 16 vCPUs (AMD EPYC)."]}}